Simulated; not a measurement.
{"formula": "Ca2Zn4Ga3Sn", "space_group": "P-4m2", "property": "plasma frequency and Fermi velocity", "method": {"name": "r²SCAN", "program": "The DFT code and BoltzTraP2 26.3.1", "known_error": "In our tests on 28 metals, its plasma frequencies missed the measured ones by 13% in the median and were mostly too high, most of all in the magnets Fe and FeSn, at 1.7 and 2.6 times the measured."}, "notes": ["BoltzTraP2 interpolated the bands from 654 irreducible k-points. The sums over the Fermi surface are at 300 K, without spin–orbit coupling. The plasma frequency is Drude's, unscreened. All electrons are taken to have one mean free path λ, which isn't calculated. Correlations that make electrons heavier are left out.", "The remaining notes are on the crystal's structure and ground state.", "r²SCAN puts grey tin, the reference for Sn, about 0.1 eV per atom too far below white tin, the metal (against the real difference in Mehl et al., arXiv:2010.07168). So a metal's formation energy can be about 0.1 eV too high for each Sn atom, as our fit to measured intermetallics also finds, with a wide scatter. That changes its energy above the hull only where elemental Sn is a competing phase."], "structure": {"cell": {"a": 4.219, "c": 11.132}, "sites": [["Ca", "2g", 0, 0.5, 0.2354], ["Zn", "1a", 0, 0, 0], ["Zn", "1b", 0.5, 0.5, 0], ["Zn", "2g", 0, 0.5, 0.6511], ["Ga", "1c", 0.5, 0.5, 0.5], ["Ga", "2g", 0, 0.5, 0.8698], ["Sn", "1d", 0, 0, 0.5]], "relaxed_in": "r²SCAN", "starting_structure": "a calculated one from the Alexandria database"}, "values": {"plasma_frequency_eV": 5.51, "rms_fermi_velocity_1e5_m_per_s": 8.52, "resistivity_times_mean_free_path_1e-16_ohm_m2": 14.4, "lowest_plasma_frequency_eV": 4.59, "highest_plasma_frequency_eV": 5.92, "resistivity_times_mean_free_path_along_best_axis_1e-16_ohm_m2": 13.0, "resistivity_times_mean_free_path_along_worst_axis_1e-16_ohm_m2": 18.6}, "ground_state": {"method": "r²SCAN", "program": "dft", "energy_above_hull_meV_per_atom": 44, "magnetic_order": "none"}, "notes_on_the_results": {"notes": ["The plasma frequency is 5.92 eV in the ab plane and 4.59 along c, with a root mean square of 5.51. On their own k-mesh, these sums have 0.32 states per eV and atom at the Fermi level.", "The resistivity times λ is 13.0 × 10⁻¹⁶ Ω m² in the ab plane and 18.6 along c, with a harmonic mean of 14.4."]}, "run_times": {"this_property": ["r²SCAN single point with band energies (10 atoms, 256 k-points, bands at 50 k-points): 30 s on 4 vCPUs (AMD EPYC).", "r²SCAN single point with band energies, 6 runs (10 atoms, 256 k-points): from 13 s (bands at 105 k-points) to 41 s (bands at 320 k-points) on 16 vCPUs (AMD EPYC), summing to 2.4 min.", "BoltzTraP2, band interpolation and Boltzmann transport, 4 runs (10 atoms, 6 bands): from 7 s (105 irreducible k-points) to 13 s (654 irreducible k-points) on 4 vCPUs (AMD EPYC), summing to 39 s.", "Together these used 44 vCPU-minutes."]}}